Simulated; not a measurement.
{"formula": "Ca3IrZn3", "space_group": "C2/m", "property": "Mössbauer parameters", "of": {"nucleus": "193Ir"}, "method": {"name": "r²SCAN", "program": "dft", "known_error": "These runs use's own PAW data, which differ from the ground state's."}, "notes": ["Spin–orbit coupling is left out, which can move the gradients at and beside Ir. In our tests it moved some heavy elements' by next to nothing, and Bi's in Bi₂Se₃ by over half."], "values": {"sites": {"Ir": {"isomer_shift_mm_per_s": 1.36, "quadrupole_splitting_mm_per_s": -1.68, "Vzz_1e21_V_per_m2": -10.9, "asymmetry": 0.0, "Vzz_axis": "towards a neighbouring Zn"}}}, "structure": {"cell": {"a": 10.743, "b": 4.18, "c": 15.233, "beta": 106.45}, "sites": [["Ca", "4i", 0.0225, 0, 0.3885], ["Ca", "4i", 0.1118, 0, 0.9223], ["Ca", "4i", 0.2544, 0, 0.246], ["Ir", "4i", 0.277, 0, 0.6214], ["Zn", "4i", 0.3229, 0, 0.4635], ["Zn", "4i", 0.4046, 0, 0.9227], ["Zn", "4i", 0.4512, 0, 0.7676]], "relaxed_in": "r²SCAN", "starting_structure": "a calculated one from the Alexandria database"}, "ground_state": {"method": "r²SCAN", "program": "dft", "energy_above_hull_meV_per_atom": 33, "magnetic_order": "none"}, "notes_on_the_results": {"notes": ["The parameters are for atoms at rest. Velocities are for the γ ray of 73 keV. The splitting has the sign of eQVzz, for the ground level's tabulated quadrupole moment Q of +751 mb (Stone, IAEA, INDC(NDS)-0833, 2021).", "By Löwdin's projections in the DFT code, Ir's d orbitals hold 8.54 electrons, and dxy + dx²−y² − (dxz + dyz)/2 − dz² is +0.05, with z along the axis of Vzz. These counts move charge from anions to cations, so they compare only between sites with like neighbours, and to about 0.03 electron. A positive imbalance makes Vzz more positive, but uneven p orbitals, which aren't counted, often outweigh it.", "The isomer shift is against Ir metal, from the density at the nucleus by a straight line that is fitted to the measured shifts of 7 sites. So few sites make the known error itself unsure, and five of them are complex ions, which we calculated in salts of our own choice."]}, "run_times": {"this_property": ["r²SCAN single point with electric field gradients (14 atoms, 720 k-points): 84 s on 16 vCPUs (Intel Xeon).", "r²SCAN single point with electric field gradients on a coarser k-mesh as a check (14 atoms, 288 k-points): 1.7 min on 4 vCPUs (Intel Xeon).", "r²SCAN single point (14 atoms, 288 k-points): 36 s on 16 vCPUs (Intel Xeon).", "Together these used 39 vCPU-minutes."]}}